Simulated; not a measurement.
{"formula": "Y4ScSe5", "space_group": "I4/m", "property": "Bader charges", "method": {"name": "r²SCAN, with Bader's analysis of the density", "program": "our DFT code", "known_error": "In our tests on over 100 crystals, our DFT code's and VASP's mean charges of an element differed by 0.01 e in the median, and by about 0.3 e at most, in perchlorates, where our DFT code's match a calculation with all the electrons."}, "notes": ["Sites are numbered by element in the order of the structure's list, and are given only where an element's atoms differ by 0.05 e or more.", "A Bader charge is not an oxidation state: in a salt it's usually smaller, and in an alloy it also counts how the atoms share the space.", "Our own script averages the atoms' charges, and gives any maximum of the density on a bond between two like atoms of a non-metal or metalloid to those atoms.", "Electrons between the atoms, as in an electride, count as an atom's unless the density has a maximum there."], "values": {"mean_charges_e": {"Y": 1.69, "Sc": 1.56, "Se": -1.66}, "charges_of_unlike_sites_e": {"Se1": -1.62, "Se2": -1.67}, "mean_basin_volumes_Å3": {"Y": 16.0, "Sc": 12.4, "Se": 31.2}}, "structure": {"cell": {"a": 9.019, "c": 5.71}, "sites": [["Y", "8h", 0.1967, 0.404, 0], ["Sc", "2a", 0, 0, 0], ["Se", "2b", 0, 0, 0.5], ["Se", "8h", 0.0996, 0.7094, 0]], "relaxed_in": "r²SCAN", "starting_structure": "a calculated one from the Alexandria database"}, "ground_state": {"method": "r²SCAN", "program": "our DFT code", "energy_above_hull_meV_per_atom": 19, "magnetic_order": "none"}, "run_times": {"this_property": ["Our DFT code, r²SCAN single point with Bader charges (10 atoms, 384 k-points): 38 s on 4 vCPUs (Intel Xeon)."]}}